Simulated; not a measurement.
{"formula": "Sr4GeBi", "space_group": "C2/c", "property": "electric field gradients and quadrupole couplings", "method": {"name": "r²SCAN", "program": "dft", "known_error": "In our tests on 74 crystals, none a known magnet or with a U, 83 quadrupole couplings lay typically 10% from the measured ones, but small ones can be far off, and in four salts with nearly degenerate d orbitals Fe's Mössbauer splittings were mostly 1.6 to 3 times too large."}, "notes": ["The gradients are for atoms at rest. Vzz is the tensor's principal value of largest size. A coupling is the size of eQVzz/h, for the isotope's tabulated quadrupole moment Q (Stone, IAEA, INDC(NDS)-0833, 2021, and for Bi arXiv:2503.19488). A site's number counts its element's sites in the structure's order. The gradients are calculated with harder PAW data than usual, which can change the gradients at elements other than Bi by about a tenth.", "Spin–orbit coupling is left out, which can move the gradients at and beside Bi. In our tests it moved some heavy elements' by next to nothing, and Bi's in Bi₂Se₃ by over half.", "The gradients are those of the magnetic state, whose order, uneven filling of the orbitals or slight distortion can give a site a gradient or an asymmetry that the structure's symmetry forbids. Where it makes a site's atoms differ, the largest is given. An NQR line leaves out the hyperfine field of that order, which would split it."], "caution": "Some of these results are doubtful; see the notes after them.", "structure": {"cell": {"a": 10.284, "b": 14.734, "c": 7.339, "beta": 122.61}, "sites": [["Sr", "8f", 0.1163, 0.1745, 0.0952], ["Sr", "8f", 0.2092, 0.4385, 0.2835], ["Ge", "4e", 0, 0.9984, 0.25], ["Bi", "4e", 0, 0.636, 0.25]], "relaxed_in": "r²SCAN", "starting_structure": "a calculated one from the Alexandria database"}, "values": {"sites": {"Sr1": {"Vzz_1e21_V_per_m2": 3.26, "asymmetry": 0.5, "isotope": "87Sr", "quadrupole_coupling_size_MHz": 24.1, "highest_NQR_line_MHz": 3.93}, "Sr2": {"Vzz_1e21_V_per_m2": -6.0, "asymmetry": 0.61, "isotope": "87Sr", "quadrupole_coupling_size_MHz": 44.3, "highest_NQR_line_MHz": 7.15}, "Ge": {"Vzz_1e21_V_per_m2": 12.9, "asymmetry": 0.2, "isotope": "73Ge", "quadrupole_coupling_size_MHz": 61.2, "highest_NQR_line_MHz": 10.2}, "Bi": {"Vzz_1e21_V_per_m2": 15.7, "asymmetry": 0.88, "Vzz_axis": "at 59° to its shortest bond (to Sr)", "isotope": "209Bi", "quadrupole_coupling_size_MHz": 160, "highest_NQR_line_MHz": 25.0}}}, "ground_state": {"method": "r²SCAN", "program": "dft", "energy_above_hull_meV_per_atom": 86, "magnetic_order": "ferromagnetic", "kind_of_order_is_decided_in_this_method": false}, "notes_on_the_results": {"notes": ["By Löwdin's projections, Bi's p orbital along the axis of Vzz holds 1.29 electrons, and the two across it 1.34 each on average. These counts move charge from anions to cations, so they compare only between sites with like neighbours, and to about 0.03 electron. In our tests an imbalance of under 0.2 electron followed the gradient poorly.", "At Sr1, Sr2 and Ge, a coarser mesh of k-points may change the gradient by up to a quarter, or by 0.04 × 10²¹ V/m² where it is small.", "Where the asymmetry is near 1, Vzz's sign and axis say little.", "The remaining notes are on the crystal's structure and ground state.", "The magnetic order is undecided, since no order with opposed spins was tried. DFT often gives a metal weak moments that the real one lacks, so this one's may not be real."]}, "run_times": {"this_property": ["r²SCAN single point with electric field gradients, 2 runs (12 atoms, spin-polarised, 800 eV cutoff): 6.1 min (224 k-points) and 8.9 min (441 k-points) on 16 vCPUs (AMD EPYC).", "r²SCAN single point, 2 runs (12 atoms, 245 k-points, spin-polarised): 4.0 to 4.3 min each on 16 vCPUs.", "Together these used 6.2 vCPU-hours."]}}